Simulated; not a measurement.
{"formula": "VCo4Ni15", "space_group": "P4/mmm", "property": "relaxed structure and formation energy", "method": {"name": "r²SCAN", "program": "dft", "known_error": "On magnetic metals in our tests, it missed measured formation enthalpies by 0.08 eV per atom and volumes by 2% on average. Its competing phases and elements may have used any of our builds. Put on one zero, their energies agreed within 0.13 meV per atom in nine of ten, but about one magnetic run in fifty ended in another state."}, "notes": ["A learned potential took the relaxation's first steps, and DFT finished it. No distortion of lower symmetry was looked for, except any that an order of spins or orbitals brings, so the crystal may be unstable against one.", "The hull is built from a list of measured and predicted phases of these elements, in the same method. Most of those were relaxed by a learned potential and then loosely by DFT, which in a few left the potential's cell as it was.", "In our tests the cohesive energies of 22 transition metals missed by 0.4 eV per atom on average, and a compound carries its elements' errors in proportion.", "The states at the Fermi level are averaged over about 0.1 eV.", "A label such as Co1 counts that element's sites, in the structure's order.", "The formation energy is relative to bcc V, ferromagnetic fcc Co (lower in r²SCAN than its usual form) and ferromagnetic fcc Ni.", "Our list of phases has no other structure of this formula, so none was compared.", "r²SCAN puts the magnetic metals Cr, Fe and Co too low in energy beside many of their compounds, so one that has been made can seem unstable, most of all where that element is among its competing phases. In our tests, the formation energies of CoSb, Co₂P, Zr₂Co, HfCo₂, FeGe, FeSi and Cr₃Si lay about 0.1 to 0.2 eV per atom above measured ones, but those of Pt's alloys with Cr or Fe (CrPt₃, FePt, FePt₃ and Fe₃Pt) lay about as far below.", "r²SCAN can give a metal moments that are too large, or that the real one lacks, and can choose the wrong order."], "caution": "Some of these results are doubtful; see the notes after them.", "structure": {"cell": {"a": 3.499, "c": 17.492}, "sites": [["V", "1a", 0, 0, 0], ["Co", "2g", 0, 0, 0.2023], ["Co", "2g", 0, 0, 0.4003], ["Ni", "1c", 0.5, 0.5, 0], ["Ni", "2e", 0, 0.5, 0.5], ["Ni", "2h", 0.5, 0.5, 0.2004], ["Ni", "2h", 0.5, 0.5, 0.4002], ["Ni", "4i", 0, 0.5, 0.1001], ["Ni", "4i", 0, 0.5, 0.3009]], "relaxed_in": "r²SCAN", "before_relaxation": {"source": "a calculated one from the Alexandria database", "space_group": "P4/mmm", "cell": {"a": 3.536, "c": 17.551}, "sites": [["V", "1a", 0, 0, 0], ["Co", "2g", 0, 0, 0.2029], ["Co", "2g", 0, 0, 0.4007], ["Ni", "1c", 0.5, 0.5, 0], ["Ni", "2e", 0, 0.5, 0.5], ["Ni", "2h", 0.5, 0.5, 0.2007], ["Ni", "2h", 0.5, 0.5, 0.4004], ["Ni", "4i", 0, 0.5, 0.1001], ["Ni", "4i", 0, 0.5, 0.3007]]}}, "values": {"formation_energy_eV_per_atom": -0.023, "energy_above_hull_meV_per_atom": 32, "cohesive_energy_eV_per_atom": 4.69, "band_gap_eV": 0.0, "states_at_fermi_level_per_eV_per_atom": 1.11, "unenhanced_sommerfeld_coefficient_mJ_per_K2_per_mol_of_atoms": 2.61, "density_g_per_cm3": 9.05, "volume_Å3_per_atom": 10.71, "magnetic_order": "antiferromagnetic", "kind_of_order_is_decided_in_this_method": false, "net_moment_μB_per_formula_unit": 0.0, "dimensions_of_bonding": 3, "is_polar": false, "nearest_neighbours_Å": {"Co–Ni": 2.46, "Ni–Ni": 2.47, "V–Ni": 2.47}, "neighbours": {"V": "12 Ni at 2.47 Å [cuboctahedron]", "Co1 and Co2": "12 Ni at 2.46 to 2.50 Å [cuboctahedron]", "Ni1": "4 V at 2.47 Å and 8 Ni at 2.47 Å [cuboctahedron]", "Ni2, Ni3, Ni4 and Ni6": "4 Co at 2.46 to 2.47 Å and 8 Ni at 2.47 to 2.48 Å [cuboctahedron]", "Ni5": "8 Ni (6 at 2.47 and 2 at 2.48 Å), 2 V at 2.47 Å and 2 Co at 2.50 Å [cuboctahedron]"}, "shortest_distances_of_other_pairs_Å": {"Co–Co": 3.46, "V–V": 3.5, "V–Co": 3.54}, "lowest_mixture_of_other_formulas": [{"formula": "CoNi8", "space_group": "I4/mmm", "share_of_atoms": 0.514, "formation_energy_eV_per_atom": -0.007, "structure_is_from": "Alexandria"}, {"formula": "CoNi", "space_group": "Pmma", "share_of_atoms": 0.286, "formation_energy_eV_per_atom": -0.024, "structure_is_from": "our own calculations"}, {"formula": "VNi3", "space_group": "I4/mmm", "share_of_atoms": 0.2, "formation_energy_eV_per_atom": -0.223, "structure_is_from": "the Materials Project"}], "energy_above_that_mixture_meV_per_atom": 32}, "notes_on_the_results": {"notes": ["The magnetic order is undecided, since the lowest states are too close to rank with confidence."]}, "run_times": {"relaxation_and_ground_state": ["The learned potential PET-OMat, first guess at the structure, which DFT may not use (20 atoms): 14 s on 4 vCPUs (AMD EPYC).", "r²SCAN single point, 2 runs (20 atoms): 29 s (256 k-points, light settings) and 53 s (50 k-points, spin-polarised) on 4 vCPUs (Intel Xeon).", "r²SCAN single point, 56 runs (spin-polarised): from 12 s (20 atoms, 256 k-points, light settings) to 4.5 min (40 atoms, 512 k-points) on 16 vCPUs, summing to 52 min.", "r²SCAN relaxation, 2 runs (spin-polarised): 41 s (20 atoms, 256 k-points, 5 steps) and 99 s (40 atoms, 128 k-points, 4 steps) on 16 vCPUs (Intel Xeon).", "r²SCAN single point, 3 runs (spin-polarised, light settings): from 76 s (20 atoms, 256 k-points) to 13 min (40 atoms, 128 k-points) on 16 vCPUs (Intel Xeon), summing to 16 min.", "r²SCAN single point with band energies (40 atoms, 288 k-points, bands at 92 k-points, spin-polarised): 6.5 min on 16 vCPUs (Intel Xeon).", "Together these used 21 vCPU-hours."]}}